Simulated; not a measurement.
{"formula": "YPtSi3", "space_group": "P2/m", "property": "plasma frequency and Fermi velocity", "method": {"name": "r²SCAN", "program": "The DFT code and BoltzTraP2 26.3.1", "known_error": "In our tests on 28 metals, its plasma frequencies missed the measured ones by 13% in the median and were mostly too high, most of all in the magnets Fe and FeSn, at 1.7 and 2.6 times the measured."}, "notes": ["BoltzTraP2 interpolated the bands from 2380 irreducible k-points. The sums over the Fermi surface are at 300 K, without spin–orbit coupling. The plasma frequency is Drude's, unscreened. All electrons are taken to have one mean free path λ, which isn't calculated. Correlations that make electrons heavier are left out."], "values": {"plasma_frequency_eV": 3.82, "rms_fermi_velocity_1e5_m_per_s": 6.76, "resistivity_times_mean_free_path_1e-16_ohm_m2": 24.5, "lowest_plasma_frequency_eV": 2.39, "highest_plasma_frequency_eV": 4.64, "resistivity_times_mean_free_path_along_best_axis_1e-16_ohm_m2": 17.5, "resistivity_times_mean_free_path_along_worst_axis_1e-16_ohm_m2": 57.4}, "structure": {"cell": {"a": 4.132, "b": 4.046, "c": 10.921, "beta": 100.84}, "sites": [["Y", "2m", 0.1693, 0, 0.3403], ["Pt", "2n", 0.3637, 0.5, 0.7773], ["Si", "2m", 0.472, 0, 0.1052], ["Si", "2n", 0.0685, 0.5, 0.1088], ["Si", "2n", 0.2788, 0.5, 0.5569]], "relaxed_in": "r²SCAN", "starting_structure": "a calculated one from the Alexandria database"}, "ground_state": {"method": "r²SCAN", "program": "dft", "energy_above_hull_meV_per_atom": 21, "magnetic_order": "none"}, "notes_on_the_results": {"notes": ["The plasma frequency is 4.64 eV along b, 4.08 at 3° from the normal to the bc plane and 2.39 at 3° from c, with a root mean square of 3.82. On their own k-mesh, these sums have 0.22 states per eV and atom at the Fermi level.", "The resistivity times λ is 17.5 × 10⁻¹⁶ Ω m² along b, 21.0 at 4° from the normal to the bc plane and 57.4 at 4° from c, with a harmonic mean of 24.5."]}, "run_times": {"this_property": ["r²SCAN single point with band energies, 8 runs (10 atoms, 240 k-points): from 9 s (bands at 127 k-points) to 27 s (bands at 1,190 k-points) on 16 vCPUs (AMD EPYC), summing to 2.0 min.", "BoltzTraP2, band interpolation and Boltzmann transport, 4 runs (10 atoms, 5 bands): from 4 s (127 irreducible k-points) to 25 s (2,380 irreducible k-points) on 4 vCPUs (Intel Xeon), summing to 40 s.", "Together these used 34 vCPU-minutes."]}}